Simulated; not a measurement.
{"formula": "KAgF4", "space_group": "I4/mcm", "property": "elastic stiffness", "method": {"name": "r²SCAN, from the stresses under strains of about 1% with the atoms relaxed, at 0 K", "program": "dft", "known_error": "In our tests of r²SCAN on semiconductors and insulators without moments, the bulk modulus was typically 6% from the measured one (167 crystals), and the shear modulus 4%, mostly too high (57)."}, "notes": ["The constants are the independent ones, in Voigt's notation, with x along a and y in the plane of a and b.", "The first three moduli are a polycrystal's, as Hill's means of Reuss's and Voigt's bounds, and they give the sound speeds and the Debye temperature. The hydrostatic bulk modulus is a single crystal's, in the limit of zero pressure. The minimum conductivity is Cahill's estimate of what vibrations alone would carry in the same solid fully disordered, at high temperature, and isn't the crystal's.", "An elastically stable crystal can still have unstable vibrations.", "The remaining notes are on the crystal's structure and ground state.", "In our tests on oxides and fluorides of Cu or Ag that is beyond divalent, the gap in r²SCAN was typically 45 to 65% narrower than HSE06's, which may itself be too wide."], "structure": {"cell": {"a": 5.821, "c": 11.643}, "sites": [["K", "4a", 0, 0, 0.25], ["Ag", "4d", 0, 0.5, 0], ["F", "16l", 0.1679, 0.6679, 0.1146]], "relaxed_in": "r²SCAN", "starting_structure": "a measured one from the Crystallography Open Database"}, "values": {"bulk_modulus_GPa": 28.5, "shear_modulus_GPa": 9.9, "young_modulus_GPa": 26.6, "poisson_ratio": 0.34, "elastically_stable": true, "elastic_constants_GPa": {"C11": 37.2, "C12": 18.0, "C13": 24.7, "C33": 57.2, "C44": 7.6, "C66": 15.1}, "density_g_per_cm3": 3.75, "hydrostatic_bulk_modulus_GPa": 27.3, "bulk_modulus_bounds_GPa": [27.3, 29.6], "shear_modulus_bounds_GPa": [9.5, 10.3], "universal_anisotropy_index": 0.54, "bulk_over_shear_modulus": 2.87, "young_moduli_along_x_y_z_GPa": [24.5, 24.5, 35.1], "linear_compressibilities_along_x_y_z_per_TPa": [16.8, 16.8, 2.99], "longitudinal_sound_speed_km_per_s": 3.33, "transverse_sound_speed_km_per_s": 1.62, "mean_sound_speed_km_per_s": 1.83, "debye_temperature_K": 214, "minimum_lattice_thermal_conductivity_W_per_m_K": 0.57}, "measured": ["Measured: density 3.81 g/cm³ (KBrF4 type, powder, X-ray density)."], "ground_state": {"method": "r²SCAN", "program": "dft", "energy_above_hull_meV_per_atom": 0, "magnetic_order": "none"}, "run_times": {"this_property": ["r²SCAN relaxation in a fixed cell for the elastic constants, 5 runs (12 atoms, 5×5×5 k-mesh): from 6 s (1 step) to 67 s (6 steps) on 4 vCPUs, summing to 2.4 min."]}}